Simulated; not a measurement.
{"series": "Ions by the loss of X from Si(OtBu)X2, in the gas", "what_changes": "the ligand X", "about": "These values are gathered from the members' own records, and the series may have further members that aren't given here. A pair of members is compared in the methods that have both. The methods disagree on it if two put it in opposite orders, each by more than any stated margin, and it's otherwise too close to tell if one is within that margin. Signs are counted likewise. A percentage is null where the mean size is within the margin. Agreement between methods doesn't show that they're right.", "quantities": [{"quantity": "the threshold at 0 K of dissociative attachment, with the electron on what is lost, in eV", "methods_and_checks": ["A threshold is the least energy that an electron has to bring for the parts at rest, with no barrier or resonance calculated, and a negative one means that the step gives out energy. Single points in PySCF, in a triple-zeta basis with diffuse functions (quadruple zeta for CCSD(T)), on ωB97X-D3(BJ) structures, with a shared spin–orbit shift and, unless the value is vertical, zero-point energy. A member may never have been made. Each ion has the lowest form that any start reached. Other isomers weren't searched for, and may lie lower. Thresholds of attachment aren't checked against measurements."], "members": [{"member": "e⁻ + SiH2(OtBu) → SiH(OtBu) + H⁻ (X = H)", "ωB97M-V": 1.43, "PBE0-D3(BJ)": 1.83, "r²SCAN-D4": 1.89, "B2GP-PLYP-D3(BJ)": 1.82, "CCSD(T)": 1.58}, {"member": "e⁻ + SiMe2(OtBu) → SiMe(OtBu) + CH3⁻ (X = Me)", "ωB97M-V": 2.04, "PBE0-D3(BJ)": 2.43, "r²SCAN-D4": 2.45, "B2GP-PLYP-D3(BJ)": 2.25, "CCSD(T)": 2.12}, {"member": "e⁻ + SiF2(OtBu) → SiF(OtBu) + F⁻ (X = F)", "ωB97M-V": 0.99, "PBE0-D3(BJ)": 1.32, "r²SCAN-D4": 1.51, "B2GP-PLYP-D3(BJ)": 1.17, "CCSD(T)": 1.17}, {"member": "e⁻ + SiCl2(OtBu) → SiCl(OtBu) + Cl⁻ (X = Cl)", "ωB97M-V": -0.97, "PBE0-D3(BJ)": -0.61, "r²SCAN-D4": -0.51, "B2GP-PLYP-D3(BJ)": -0.77, "CCSD(T)": -0.84}, {"member": "e⁻ + Si(OMe)2(OtBu) → Si(OMe)(OtBu) + OCH3⁻ (X = OMe, methoxo)", "ωB97M-V": 1.18, "PBE0-D3(BJ)": 1.43, "r²SCAN-D4": 1.54, "B2GP-PLYP-D3(BJ)": 1.38}], "agreement": {"margin": 0.05, "all methods": {"on_each_member's_sign": {"agree": 5, "disagree": 0}, "on_each_pair's_order": {"agree": 9, "disagree": 0, "too_close_to_tell": 1}}, "PBE0-D3(BJ) against ωB97M-V": {"on_each_member's_sign": {"agree": 5, "disagree": 0}, "on_each_pair's_order": {"agree": 10, "disagree": 0}, "mean_difference": 0.346, "mean_absolute_difference_as_percent_of_the_mean_size": 26.2, "mean_absolute_difference_in_changes_between_members_as_percent_of_their_mean_size": 5.6}, "r²SCAN-D4 against ωB97M-V": {"on_each_member's_sign": {"agree": 5, "disagree": 0}, "on_each_pair's_order": {"agree": 9, "disagree": 0, "too_close_to_tell": 1}, "mean_difference": 0.442, "mean_absolute_difference_as_percent_of_the_mean_size": 33.4, "mean_absolute_difference_in_changes_between_members_as_percent_of_their_mean_size": 5.7}, "B2GP-PLYP-D3(BJ) against ωB97M-V": {"on_each_member's_sign": {"agree": 5, "disagree": 0}, "on_each_pair's_order": {"agree": 10, "disagree": 0}, "mean_difference": 0.236, "mean_absolute_difference_as_percent_of_the_mean_size": 17.9, "mean_absolute_difference_in_changes_between_members_as_percent_of_their_mean_size": 6.7}, "CCSD(T) against ωB97M-V": {"on_each_member's_sign": {"agree": 4, "disagree": 0}, "on_each_pair's_order": {"agree": 6, "disagree": 0}, "mean_difference": 0.135, "mean_absolute_difference_as_percent_of_the_mean_size": 9.9, "mean_absolute_difference_in_changes_between_members_as_percent_of_their_mean_size": 3.4}}}, {"quantity": "the threshold at 0 K of dissociative ionisation, in eV", "methods_and_checks": ["A threshold is the least energy that an electron has to bring for the parts at rest, with no barrier or resonance calculated, and a negative one means that the step gives out energy. Single points in PySCF, in a triple-zeta basis with diffuse functions (quadruple zeta for CCSD(T)), on ωB97X-D3(BJ) structures, with a shared spin–orbit shift and, unless the value is vertical, zero-point energy. A member may never have been made. Each ion has the lowest form that any start reached. Other isomers weren't searched for, and may lie lower. The check that follows covers only the members that are marked as within it. On 16 measured thresholds of dissociative ionisation (of halomethanes, three hydrides and three carbonyls), ωB97M-V is off by a mean of 0.25 eV (2.1%), which passes the limit of 3% that was set beforehand, as do its trends."], "members": [{"member": "e⁻ + SiH2(OtBu) → SiH(OtBu)⁺ + H + 2 e⁻ (X = H)", "ωB97M-V": 10.24, "PBE0-D3(BJ)": 10.29, "r²SCAN-D4": 10.31, "B2GP-PLYP-D3(BJ)": 10.22, "CCSD(T)": 10.4}, {"member": "e⁻ + SiMe2(OtBu) → SiMe(OtBu)⁺ + CH3 + 2 e⁻ (X = Me)", "ωB97M-V": 9.69, "PBE0-D3(BJ)": 9.76, "r²SCAN-D4": 9.61, "B2GP-PLYP-D3(BJ)": 9.66, "CCSD(T)": 9.83}, {"member": "e⁻ + SiF2(OtBu) → SiF(OtBu)⁺ + F + 2 e⁻ (X = F)", "ωB97M-V": 13.45, "PBE0-D3(BJ)": 13.44, "r²SCAN-D4": 13.53, "B2GP-PLYP-D3(BJ)": 13.48, "CCSD(T)": 13.64}, {"member": "e⁻ + SiCl2(OtBu) → SiCl(OtBu)⁺ + Cl + 2 e⁻ (X = Cl)", "ωB97M-V": 11.37, "PBE0-D3(BJ)": 11.45, "r²SCAN-D4": 11.44, "B2GP-PLYP-D3(BJ)": 11.34, "CCSD(T)": 11.44}, {"member": "e⁻ + Si(OMe)2(OtBu) → Si(OMe)(OtBu)⁺ + OCH3 + 2 e⁻ (X = OMe, methoxo)", "ωB97M-V": 10.91, "PBE0-D3(BJ)": 10.85, "r²SCAN-D4": 10.82, "B2GP-PLYP-D3(BJ)": 10.97}], "agreement": {"margin": 0.05, "all methods": {"on_each_member's_sign": {"agree": 5, "disagree": 0}, "on_each_pair's_order": {"agree": 10, "disagree": 0}}, "PBE0-D3(BJ) against ωB97M-V": {"on_each_member's_sign": {"agree": 5, "disagree": 0}, "on_each_pair's_order": {"agree": 10, "disagree": 0}, "mean_difference": 0.026, "mean_absolute_difference_as_percent_of_the_mean_size": 0.5, "mean_absolute_difference_in_changes_between_members_as_percent_of_their_mean_size": 4.2}, "r²SCAN-D4 against ωB97M-V": {"on_each_member's_sign": {"agree": 5, "disagree": 0}, "on_each_pair's_order": {"agree": 10, "disagree": 0}, "mean_difference": 0.01, "mean_absolute_difference_as_percent_of_the_mean_size": 0.7, "mean_absolute_difference_in_changes_between_members_as_percent_of_their_mean_size": 5.7}, "B2GP-PLYP-D3(BJ) against ωB97M-V": {"on_each_member's_sign": {"agree": 5, "disagree": 0}, "on_each_pair's_order": {"agree": 10, "disagree": 0}, "mean_difference": 0.002, "mean_absolute_difference_as_percent_of_the_mean_size": 0.3, "mean_absolute_difference_in_changes_between_members_as_percent_of_their_mean_size": 2.8}, "CCSD(T) against ωB97M-V": {"on_each_member's_sign": {"agree": 4, "disagree": 0}, "on_each_pair's_order": {"agree": 6, "disagree": 0}, "mean_difference": 0.14, "mean_absolute_difference_as_percent_of_the_mean_size": 1.3, "mean_absolute_difference_in_changes_between_members_as_percent_of_their_mean_size": 3.1}}}, {"quantity": "the threshold at 0 K of dissociative attachment, with the electron on what remains, in eV", "methods_and_checks": ["A threshold is the least energy that an electron has to bring for the parts at rest, with no barrier or resonance calculated, and a negative one means that the step gives out energy. Single points in PySCF, in a triple-zeta basis with diffuse functions (quadruple zeta for CCSD(T)), on ωB97X-D3(BJ) structures, with a shared spin–orbit shift and, unless the value is vertical, zero-point energy. A member may never have been made. Each ion has the lowest form that any start reached. Other isomers weren't searched for, and may lie lower. Thresholds of attachment aren't checked against measurements."], "members": [{"member": "e⁻ + SiH2(OtBu) → SiH(OtBu)⁻ + H (X = H)", "ωB97M-V": 1.94, "PBE0-D3(BJ)": 1.93, "r²SCAN-D4": 1.99, "B2GP-PLYP-D3(BJ)": 2.04, "CCSD(T)": 1.96}, {"member": "e⁻ + SiMe2(OtBu) → SiMe(OtBu)⁻ + CH3 (X = Me)", "ωB97M-V": 2.13, "PBE0-D3(BJ)": 2.16, "r²SCAN-D4": 2.04, "B2GP-PLYP-D3(BJ)": 2.17, "CCSD(T)": 2.09}, {"member": "e⁻ + SiF2(OtBu) → SiF(OtBu)⁻ + F (X = F)", "ωB97M-V": 4.5, "PBE0-D3(BJ)": 4.47, "r²SCAN-D4": 4.67, "B2GP-PLYP-D3(BJ)": 4.66, "CCSD(T)": 4.61}, {"member": "e⁻ + SiCl2(OtBu) → SiCl(OtBu)⁻ + Cl (X = Cl)", "ωB97M-V": 2.31, "PBE0-D3(BJ)": 2.39, "r²SCAN-D4": 2.49, "B2GP-PLYP-D3(BJ)": 2.38, "CCSD(T)": 2.3}], "agreement": {"margin": 0.05, "all methods": {"on_each_member's_sign": {"agree": 4, "disagree": 0}, "on_each_pair's_order": {"agree": 5, "disagree": 0, "too_close_to_tell": 1}}, "PBE0-D3(BJ) against ωB97M-V": {"on_each_member's_sign": {"agree": 4, "disagree": 0}, "on_each_pair's_order": {"agree": 6, "disagree": 0}, "mean_difference": 0.0175, "mean_absolute_difference_as_percent_of_the_mean_size": 1.4, "mean_absolute_difference_in_changes_between_members_as_percent_of_their_mean_size": 4.7}, "r²SCAN-D4 against ωB97M-V": {"on_each_member's_sign": {"agree": 4, "disagree": 0}, "on_each_pair's_order": {"agree": 5, "disagree": 0, "too_close_to_tell": 1}, "mean_difference": 0.0775, "mean_absolute_difference_as_percent_of_the_mean_size": 4.5, "mean_absolute_difference_in_changes_between_members_as_percent_of_their_mean_size": 11.8}, "B2GP-PLYP-D3(BJ) against ωB97M-V": {"on_each_member's_sign": {"agree": 4, "disagree": 0}, "on_each_pair's_order": {"agree": 6, "disagree": 0}, "mean_difference": 0.0925, "mean_absolute_difference_as_percent_of_the_mean_size": 3.4, "mean_absolute_difference_in_changes_between_members_as_percent_of_their_mean_size": 5.0}, "CCSD(T) against ωB97M-V": {"on_each_member's_sign": {"agree": 4, "disagree": 0}, "on_each_pair's_order": {"agree": 6, "disagree": 0}, "mean_difference": 0.02, "mean_absolute_difference_as_percent_of_the_mean_size": 1.7, "mean_absolute_difference_in_changes_between_members_as_percent_of_their_mean_size": 6.1}}}]}